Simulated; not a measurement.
{"formula": "CuZn3InS5", "space_group": "P1", "property": "point defect", "of": {"defect": "Cu vacancy", "site": ["Cu", "1a", 0, 0, 0]}, "method": {"name": "HSE06 supercell at one k-point, with the atoms held where r²SCAN left them after a search in PBEsol, and corrected for its size", "program": "VASP 6.6.1, with our DFT code for the band gap and the permittivities, and pydefect 0.10.1 for the correction"}, "notes": ["A shallow level's depth isn't the hybrid's own, since the model takes its mass and permittivity from the study in r²SCAN.", "The remaining notes are on the crystal's structure and ground state.", "r²SCAN puts Cu's and Ag's filled d levels too high, so such a compound's gap is typically 0.6 to 1.1 eV too narrow, and can close."], "caution": "Some of these results are doubtful; see the notes after them.", "structure": {"cell": {"a": 6.321, "b": 6.658, "c": 10.172, "alpha": 109.11, "beta": 90.02, "gamma": 89.97}, "sites": [["Cu", "1a", 0, 0, 0], ["Cu", "1a", 0.4993, 0.8712, 0.3973], ["Zn", "1a", 0.0033, 0.2028, 0.4015], ["Zn", "1a", 0.4972, 0.265, 0.2067], ["Zn", "1a", 0.496, 0.4629, 0.5892], ["Zn", "1a", 0.4987, 0.6697, 0.0017], ["Zn", "1a", 0.9903, 0.4022, 0.7944], ["Zn", "1a", 0.9972, 0.7995, 0.598], ["In", "1a", 0.499, 0.0616, 0.7994], ["In", "1a", 0.9978, 0.5984, 0.1997], ["S", "1a", 0.3627, 0.9988, 0.0099], ["S", "1a", 0.3657, 0.4143, 0.7971], ["S", "1a", 0.3674, 0.7907, 0.5868], ["S", "1a", 0.3694, 0.1957, 0.3999], ["S", "1a", 0.3907, 0.6001, 0.2006], ["S", "1a", 0.8624, 0.88, 0.4077], ["S", "1a", 0.8675, 0.2478, 0.1984], ["S", "1a", 0.8677, 0.6714, 0.9895], ["S", "1a", 0.8672, 0.4698, 0.5974], ["S", "1a", 0.8913, 0.0678, 0.8014]], "relaxed_in": "r²SCAN", "starting_structure": "a calculated one from the Materials Project"}, "values": {"host_band_gap_eV": 2.18, "stable_charges": [0, -1], "transition_levels": [{"charges": "0/-1", "above_valence_band_eV": 0.14, "below_conduction_band_eV": 2.04, "kind": "shallow acceptor"}]}, "ground_state": {"method": "r²SCAN", "program": "our DFT code", "energy_above_hull_meV_per_atom": 11, "magnetic_order": "none"}, "notes_on_the_results": {"notes": ["Charges from +1 to −1 were calculated, in a supercell of 80 atoms whose images lie 12.0 Å apart. There, at one mean-value k-point, away from Γ, VASP relaxed seven defect structures with PBEsol, and then, with r²SCAN, the best at each charge that the defect held. A relaxation stops, often at its first step in the second functional, once it is predicted to gain under 4 meV more in the first or 8 meV in the second, and that gain is counted. One that runs out of steps may have up to 50 meV left. The size correction (after Kumagai and Oba) uses a static permittivity of 8.9 to 9.6 by axis. Of two sites it is on the one that is lowest at a charge of −1, by 0.13 eV in PBEsol. Its other charges were started only there, and on another site its levels may differ.", "VASP then ran HSE06 on two of the defect's structures and on the perfect cell, with the atoms held. Those are the states that were stable in r²SCAN or might become so, and the hybrid hasn't tested any other charge. The valence-band top is the perfect cell's highest level, moved by r²SCAN's step from its k-point to the true top, and the gap of 2.2 eV is HSE06's by our DFT code.", "As the Fermi level rises through the gap, the defect's charge goes from 0 to −1. (0/−1) is shallow: no deeper state of its hole was found, and a hydrogen-like model with a calculated band mass of 0.86 free-electron masses binds it by roughly 0.14 eV. No positive state was found to be stable in the gap.", "Counting from the valence-band top, the study from r²SCAN's energies, in the same gap, has (0/−1) shallow, about 0.14 eV from the valence-band top by a hydrogen-like model.", "At a charge of −1, its 4 nearest S (at first 2.31 Å away) move about 0.05 Å inwards.", "In HSE06 some of the charge is in a band at a charge of 0, so that state is left out.", "These further numbers aren't settled. A state at a charge of 0 isn't counted, since some of the charge is in a band. If it is counted, then by HSE06's own states, at 0 and −1, (0/−1) lies 0.10 eV above the valence-band top. The energy of so spread a hole depends on the cell. At its one k-point, the perfect crystal's highest filled level lies 0.13 eV below the valence-band top, and the hole gains up to 0.08 eV by exchange with itself."], "on_the_method": {"known_error": "This sort of defect wasn't checked systematically, but donors' levels deeper than 0.1 eV were 0.3 eV from measured ones on average, and anion vacancies' 0.5 eV."}}, "run_times": {"this_property": ["Our DFT code, r²SCAN single point (20 atoms, 24 k-points): 15 s on 4 vCPUs (AMD EPYC 9R45).", "Our DFT code, HSE06 single point (20 atoms, 36 k-points): 3.3 min on 32 vCPUs (AMD EPYC).", "Our DFT code, r²SCAN single point with band energies (20 atoms, 75 k-points, bands at 4 k-points): 21 s on 16 vCPUs (AMD EPYC).", "Our DFT code, r²SCAN DFPT Γ-point phonons, permittivity and Born charges with their ground state (20 atoms, 60 k-points, further k-points of its own for the field's response): 7.4 min on 16 vCPUs (AMD EPYC).", "pydefect, finite-size charge corrections, 7 runs: 2 to 3 s each on 4 vCPUs (AMD EPYC), summing to 16 s.", "Its runs, timed or not, include those on the perfect crystal, and the semilocal search for the defect's structures."]}}